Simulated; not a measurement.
{"fragment": "CH3C(CH3)N", "formula": "C3H6N", "face": "ε-TaN(10-11)", "about": "Part of a network of reactions for the thermal atomic layer deposition of TaN on itself. The slab was cut from the crystal at rev-vdW-DF2's lattice (a = 5.210, c = 2.913 Å), and is 9.2 Å thick, with its lowest 58% of atoms held and N outermost. In rev-vdW-DF2 it had the lowest surface energy of 12 endings with the film's own formula, of 4 low-index faces that aren't polar, each in its smallest cell. In rev-vdW-DF2's tests of this slab with Cl, CO and an adatom, a finer k-mesh than the energies' moved an energy of adsorption by up to 0.02 eV (0.7%), a wider cell (where the site was the same) by 0.006 eV (0.3%), and more held layers by 0.03 eV (1.1%), where the percentages are of those energies' mean size. Vibrations are taken on a rigid slab, so by the reduced mass the stretch of a bond to one of its N, other than H's, can be a quarter or more too low. The film is taken to be this form of the crystal, though it may grow in another, or be amorphous.", "method": "Plane-wave PAW DFT. rev-vdW-DF2 made the structures and vibrations, from starts that learned potentials proposed, and r²SCAN+rVV10, optB88-vdW and RPBE are single points on those structures. optB88-vdW is close kin to rev-vdW-DF2, so their agreement shows little, and RPBE has no dispersion, so it binds large fragments too weakly. A star marks what is adsorbed. Each fragment is alone in its cell on a clean face, where a film that grows is crowded and rough. Energies are electronic, with no zero-point energy unless they say so. The slab is Ta48N48, with its lowest 56 atoms held, in a cell of 1.12 nm² by 27.5 Å, with a dipole correction. Its k-mesh is 2×2 shifted for structures and 3×3 shifted for energies, which are extrapolated from a Gaussian smearing of 0.2 eV. Each energy had a search for lower electronic states. rev-vdW-DF2's also tested for a magnet, and the other methods have spin only where it found one. Free molecules and solids were relaxed in rev-vdW-DF2 too, in cells and meshes of their own, and each method has one cutoff for them and the slab. Atoms count as bonded within 1.22 times the sum of their covalent radii plus 0.1 Å, and hollows of different stacking aren't told apart. Wavenumbers are with the slab held still, so by the reduced mass the stretch of a bond to one of its atoms is too low, by up to about half where that atom is much the lighter.", "search": "The learned potential PET-MAD relaxed 112 starts, which were made by docking it at random sites. It then tried 64 changes to the lowest. Another learned potential relaxed 144 more starts. DFT relaxed 5 of the proposed structures.", "known_errors": ["Against 9 binding energies of H, O and small molecules on Ru, Rh and Ir, derived from measurements, the mean absolute error was 0.33 eV (29% of the mean size) in rev-vdW-DF2, 0.49 (43%) in r²SCAN+rVV10, 0.33 (29%) in optB88-vdW and 0.29 (25%) in RPBE. In rev-vdW-DF2, all of them were too strong. RPBE's error is mostly that of NH₃ and two alkanes, which it binds too weakly or not at all. In rev-vdW-DF2, 7 differences between them of over 0.2 eV (0.61 on average) were 25% off, and 100% had the right sign. So rev-vdW-DF2 missed our pass mark (0.2 eV and 25%, with differences under 50% off and 85% right in sign). Trends between faces are barely tested. No measured case had a halogen, a precursor or a large ligand, or was on Mo or a compound.", "A random 75 early fragments were searched again, about three times as hard and from another seed. In rev-vdW-DF2 that found a state over 0.1 eV lower (3% of a mean formation energy) in 6 of them, by at most 0.8 eV. The larger ones among them had had about 50 to 65 starts on PET-MAD, where later ones have 112."], "formation_energy_eV": {"reaction": "3 CH4(g) + NH3(g) → CH3C(CH3)N* + 4.5 H2(g)", "rev-vdW-DF2": 0.72, "r²SCAN+rVV10": 0.95, "optB88-vdW": 0.57, "RPBE": 2.08, "range": "1.51 eV, 140% of their mean size (0.38 eV without RPBE)", "signs": "agree"}, "in_rev-vdW-DF2": {"bonded": "C to 1 Ta; N to 3 Ta", "bonds_to_the_slab_Å": {"C5–Ta(s)": [2.36], "N10–Ta(s)": [2.09, 2.24, 2.38]}, "own_bonds_Å": {"C1–C5": 1.51, "C5–C6": 1.51, "C5–N10": 1.4}, "bader_charge_e": -1.11, "bader_charges_e": {"C1": 0.01, "C5": 0.18, "C6": 0.03, "N10": -1.35}, "work_function_eV": {"clean": 4.28, "with_it": 4.13}, "d_band_centre_of_the_bonded_atoms_when_clean_eV": 0.94, "largest_move_of_a_slab_atom_Å": 0.17, "wavenumbers_cm-1": "80 112 141 193 204 227 234 358 409 521 573 780 927 953 997 1035 1185 1258 1348 1363 1407 1420 1433 1442 2873 2893 2962 2976 3009 3027", "poses_and_their_eV_above_it_on_the_structures_mesh": [["C to 1 Ta; N to 3 Ta", 0.0], ["C to 1 Ta; H to 1 Ta; C to 2 Ta; N to 3 Ta", 0.03], ["N to 2 Ta", 0.06], ["N to 2 Ta", 0.13]], "structure_Å": "C1 0.00 0.00 2.49; H2 0.17 0.86 3.16; H3 -0.91 0.18 1.91; H4 -0.18 -0.88 3.14; C5 1.21 -0.22 1.61; C6 2.51 -0.38 2.36; H7 2.71 0.49 3.00; H8 3.37 -0.52 1.68; H9 2.47 -1.28 3.01; N10 1.05 -0.97 0.44; Ta(s) 1.33 0.89 -0.46; Ta(s) 2.63 -1.67 -1.20; Ta(s) -0.72 -1.62 -0.78"}, "run_times": ["a search for a fragment's poses with the learned potential PET-MAD (106 atoms): 550 s on 16 vCPUs (Intel Xeon).", "relaxations with a learned potential, and not DFT (106 atoms): 27 s on one shared H100.", "rev-vdW-DF2 relaxation of a slab, 6 runs (96 to 106 atoms): 72 to 557 s each on 16 vCPUs (AMD EPYC, Intel Xeon).", "rev-vdW-DF2 single point on a slab, with a search for lower electronic states, 4 runs (96 to 106 atoms): 88 to 905 s each on 16 vCPUs (AMD EPYC, Intel Xeon).", "r²SCAN+rVV10 single point on a slab, with a search for lower electronic states, 2 runs (96 to 106 atoms): 280 to 347 s each on 16 vCPUs (AMD EPYC).", "optB88-vdW single point on a slab, with a search for lower electronic states, 2 runs (96 to 106 atoms): 127 to 145 s each on 16 vCPUs (Intel Xeon).", "RPBE single point on a slab, with a search for lower electronic states, 2 runs (96 to 106 atoms): 103 to 121 s each on 16 vCPUs (Intel Xeon).", "rev-vdW-DF2 force constants of an adsorbate by finite differences in the DFT code, 2 runs (106 atoms): 951 to 1,461 s each on 16 vCPUs (AMD EPYC, Intel Xeon)."]}